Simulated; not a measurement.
{"formula": "Cs2TeI6", "space_group": "Fm-3m", "property": "point defect", "of": {"defect": "interstitial I"}, "method": {"name": "DD-RSH-CAM supercell at one k-point, with the atoms held where r²SCAN+rVV10 left them after a search in PBEsol, and corrected for its size", "program": "VASP 6.6.1, with our DFT code for the band gap and the permittivities, and pydefect 0.10.1 for the correction"}, "notes": ["Charges from +1 to −1 were calculated, in a supercell of 54 atoms whose images lie 14.3 Å apart. There, at one mean-value k-point, away from Γ, VASP relaxed ten defect structures with PBEsol, and then, with r²SCAN+rVV10, the best at each charge that the defect held. A relaxation stops, often at its first step in the second functional, once it is predicted to gain under 4 meV more in the first or 8 meV in the second, and that gain is counted. One that runs out of steps may have up to 50 meV left. The size correction (after Kumagai and Oba) uses a static permittivity of 9.0.", "VASP then ran DD-RSH-CAM on four of the defect's structures and on the perfect cell, with the atoms held. Those are the states that were stable in r²SCAN or might become so, and the hybrid hasn't tested any other charge. The valence-band top is the perfect cell's highest level, moved by r²SCAN's step from its k-point to the true top, and the gap of 2.3 eV is DD-RSH-CAM's by our DFT code. These values leave out spin–orbit coupling, which narrows the ground state's gap by 0.23 eV. DD-RSH-CAM's share of exact exchange falls from 100% at short range to 19% at long range, which is the inverse of the crystal's electronic permittivity, and is half way between at 0.4 Å.", "Each charge's spin was chosen at a k-point that splits degenerate levels, and in PBEsol unless another came close there, so a higher one may be the true one. Only its likeliest places were calculated, so a lower one may have been missed. Only the nearest neighbours are listed, so longer bonds may be left out.", "The remaining notes are on the crystal's structure and ground state.", "The gap of a halide in r²SCAN+rVV10 is typically 25 to 35% too narrow, by our tests.", "With spin–orbit coupling a gap in r²SCAN+rVV10 is usually too narrow, so it needn't be nearer the real one than the gap without."], "caution": "Some of these results are doubtful; see the notes after them.", "structure": {"cell": {"a": 11.683}, "sites": [["Cs", "8c", 0.25, 0.25, 0.25], ["Te", "4a", 0, 0, 0], ["I", "24e", 0.252, 0, 0]], "relaxed_in": "r²SCAN+rVV10", "starting_structure": "a calculated one from the Materials Project"}, "values": {"host_band_gap_eV": 2.26, "stable_charges": [1, 0, -1], "transition_levels": [{"charges": "+1/0", "above_valence_band_eV": 1.78, "below_conduction_band_eV": 0.48}, {"charges": "0/-1", "above_valence_band_eV": 1.84, "below_conduction_band_eV": 0.42}]}, "ground_state": {"method": "r²SCAN+rVV10", "program": "our DFT code", "energy_above_hull_meV_per_atom": 0, "magnetic_order": "none"}, "notes_on_the_results": {"notes": ["As the Fermi level rises through the gap, the defect's charge goes from +1 to 0, then −1. (+1/0) lies 1.78 eV above the valence-band top and 0.48 eV below the conduction-band bottom. (0/−1) lies 1.84 eV above the valence-band top and 0.42 eV below the conduction-band bottom.", "Counting from the valence-band top, the study from r²SCAN+rVV10's energies, in HSE06's gap of 1.8 eV, has (+1/0) at 1.18 eV; (0/−1) unsettled at 1.68 eV. That puts (+1/0) 0.60 eV below HSE06's conduction-band bottom. That study's energy at a charge of 0 isn't plain r²SCAN's, whose self-interaction tends to spread a carrier. The trapped electron's energy is taken from its orbital, as calculated in the same structure without that carrier.", "At a charge of −1, it has 1 Te at 2.98 Å, 3 I at 3.48 to 3.60 Å and 2 Cs at 3.59 Å, and one I atom has moved 1.5 Å away from it. At a charge of 0, with one unpaired electron and 80% of the atoms' spin on two I, it has 1 Te at 3.02 Å, 2 I at 3.09 to 3.63 Å and 2 Cs at 3.67 Å, and one I atom has moved 1.4 Å away from it. At a charge of +1, it has 2 I at 2.85 to 2.91 Å, and one I atom has moved 1.1 Å away from it.", "With self-interaction taken out, the study in r²SCAN traps an electron 0.60 eV from the conduction-band bottom, at a charge of 0. Methods can differ by half an eV or more on such a carrier, even on one structure.", "The charge 0 is stable by only 0.03 eV, which is within this method's error, so it may not be stable at all."], "on_the_method": {"known_error": "This sort of defect wasn't checked systematically, but donors' levels deeper than 0.1 eV were 0.4 eV from measured ones on average, and anion vacancies' 0.2 eV."}}, "run_times": {"this_property": ["Our DFT code, r²SCAN DFPT permittivity and Born charges with their ground state (9 atoms, 4×4×4 k-mesh, further k-points of its own for the field's response): 16 s on 16 vCPUs (Intel Xeon).", "Our DFT code, RPA@r²SCAN dielectric matrix at one q-point with its ground state (9 atoms, 1 k-point, 1,663 empty bands, 150 eV screening cutoff): 36 s on 16 vCPUs (Intel Xeon).", "Our DFT code, DD-RSH-CAM single point (9 atoms, 4×4×4 k-mesh): 68 s on 16 vCPUs (Intel Xeon).", "Our DFT code, DD-RSH-CAM's screened stand-in single point with band energies (9 atoms, 4×4×4 k-mesh, bands at 1 k-point): 86 s on 16 vCPUs (Intel Xeon).", "Our DFT code, r²SCAN single point, 2 runs (9 atoms): 7 s (3×3×3 k-mesh) and 9 s (5×5×5 k-mesh) on 4 vCPUs (Intel Xeon).", "Our DFT code, r²SCAN single point with band energies, 3 runs (9 atoms, 3×3×3 k-mesh): from 9 s (bands at 15 k-points) to 11 s (bands at 22 k-points) on 4 vCPUs (Intel Xeon), summing to 30 s.", "Our DFT code, HSE06 single point (9 atoms, 4×4×4 k-mesh): 51 s on 16 vCPUs (Intel Xeon).", "Our DFT code, r²SCAN single point with band energies (9 atoms, 4×4×4 k-mesh, bands at 4 k-points): 11 s on 4 vCPUs (Intel Xeon).", "Our DFT code, r²SCAN DFPT Γ-point phonons, permittivity and Born charges with their ground state (9 atoms, 4×4×4 k-mesh, further k-points of its own for the field's response): 54 s on 16 vCPUs (Intel Xeon).", "pydefect, finite-size charge corrections, 20 runs: 2 to 3 s each on 4 vCPUs (AMD EPYC), summing to 46 s.", "Its runs, timed or not, include those on the perfect crystal, and the semilocal search for the defect's structures."]}}